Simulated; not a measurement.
{"formula": "AgBiSn2S4", "space_group": "P2/m", "property": "electric field gradients and quadrupole couplings", "method": {"name": "r²SCAN", "program": "dft", "known_error": "In our tests on 74 crystals, 83 quadrupole couplings of various elements lay typically 10% from the measured ones, and within 25% four times in five, though small ones can be far off."}, "notes": ["The gradients are for atoms at rest. Vzz is the tensor's principal value of largest size. A coupling is the size of eQVzz/h, for the isotope's tabulated quadrupole moment Q (Stone, IAEA, INDC(NDS)-0833, 2021, and for Bi arXiv:2503.19488). A site's number counts its element's sites in the structure's order. The gradients are calculated with harder PAW data than usual, which can change the gradients at elements other than Bi by about a tenth.", "Spin–orbit coupling is left out, which can move the gradients at and beside Bi and Sn. In our tests it moved some heavy elements' by next to nothing, and Bi's in Bi₂Se₃ by over half.", "The remaining notes are on the crystal's structure and ground state.", "r²SCAN puts Cu's and Ag's filled d levels too high, so such a compound's gap is typically 0.6 to 1.1 eV too narrow, and can close."], "caution": "Some of these results are doubtful; see the notes after them.", "structure": {"cell": {"a": 6.94, "b": 4.085, "c": 6.969, "beta": 109.07}, "sites": [["Ag", "1a", 0, 0, 0], ["Bi", "1f", 0, 0.5, 0.5], ["Sn", "1e", 0.5, 0.5, 0], ["Sn", "1g", 0.5, 0, 0.5], ["S", "2m", 0.2417, 0, 0.7548], ["S", "2n", 0.2444, 0.5, 0.2461]], "relaxed_in": "r²SCAN", "starting_structure": "a calculated one from the Alexandria database"}, "values": {"sites": {"Ag": {"Vzz_1e21_V_per_m2": 0.51, "asymmetry": 0.89}, "Bi": {"Vzz_1e21_V_per_m2": -10.8, "asymmetry": 0.21, "Vzz_axis": "at 16° to its shortest bond (to S)", "isotope": "209Bi", "quadrupole_coupling_size_MHz": 111, "highest_NQR_line_MHz": 18.4}, "Sn1": {"Vzz_1e21_V_per_m2": -3.7, "asymmetry": 0.1}, "Sn2": {"Vzz_1e21_V_per_m2": 2.67, "asymmetry": 0.34}, "S1": {"Vzz_1e21_V_per_m2": -4.31, "asymmetry": 0.11, "isotope": "33S", "quadrupole_coupling_size_MHz": 7.23, "highest_NQR_line_MHz": 3.62}, "S2": {"Vzz_1e21_V_per_m2": 4.58, "asymmetry": 0.08, "isotope": "33S", "quadrupole_coupling_size_MHz": 7.68, "highest_NQR_line_MHz": 3.84}}}, "ground_state": {"method": "r²SCAN", "program": "dft", "energy_above_hull_meV_per_atom": 86, "magnetic_order": "none"}, "notes_on_the_results": {"notes": ["By Löwdin's projections, Bi's p orbital along the axis of Vzz holds 0.76 electrons, and the two across it 0.73 each on average. These counts move charge from anions to cations, so they compare only between sites with like neighbours, and to about 0.03 electron. In our tests an imbalance of under 0.2 electron followed the gradient poorly.", "At Ag, Sn1, Sn2, S1 and S2, a coarser mesh of k-points may change the gradient by up to a quarter, or by 0.04 × 10²¹ V/m² where it is small.", "Where the asymmetry is near 1, Vzz's sign and axis say little.", "The remaining notes are on the crystal's structure and ground state.", "Spin–orbit coupling takes the ground state's density of states at the Fermi level from 0.06 to 0.09 per eV per atom."]}, "run_times": {"this_property": ["r²SCAN single point with electric field gradients, 2 runs (8 atoms, 800 eV cutoff): 36 s (960 k-points) and 64 s (2,000 k-points) on 16 vCPUs (AMD EPYC).", "r²SCAN single point (8 atoms, 432 k-points): 13 s on 16 vCPUs (AMD EPYC).", "Together these used 30 vCPU-minutes."]}}